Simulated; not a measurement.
{"formula": "LiPd2Ge", "space_group": "Fm-3m", "property": "relaxed structure and ground state", "method": {"name": "r²SCAN+rVV10", "program": "dft", "in_general": "The crystal is relaxed with density functional theory in a plane-wave PAW code, using r²SCAN+rVV10, with spin. That is r²SCAN, a meta-GGA functional, with the nonlocal rVV10 term for dispersion forces. DFT starts from a learned potential's guess (PET-MAD or PET-OMat) where that lies near the starting structure, and from the starting structure too where the guess goes far. A few collinear magnetic orders are tried wherever a moment survives, and the relaxation keeps the starting symmetry unless such an order lowers it. All this is at 0 K, for perfectly ordered crystals, without zero-point energy, spin–orbit coupling or a Hubbard U."}, "values": {"volume_Å3_per_atom": 13.51, "density_g_per_cm3": 8.99, "formation_energy_eV_per_atom": -0.583, "cohesive_energy_eV_per_atom": 4.23, "band_gap_eV": 0.0, "magnetic_order": "none"}, "structure": {"cell": {"a": 6.001}, "sites": [["Li", "4a", 0, 0, 0], ["Pd", "8c", 0.25, 0.25, 0.25], ["Ge", "4b", 0.5, 0.5, 0.5]], "relaxed_in": "r²SCAN+rVV10", "starting_structure": "a calculated one from the Materials Project", "before_relaxation": {"space_group": "Fm-3m", "cell": {"a": 6.024}, "sites": [["Li", "4a", 0, 0, 0], ["Pd", "8c", 0.25, 0.25, 0.25], ["Ge", "4b", 0.5, 0.5, 0.5]]}}, "notes_on_the_results": {"notes": ["Relaxed LiPd₂Ge: space group Fm-3m, 4 atoms in the primitive cell, 13.51 Å³ per atom, 8.99 g/cm³", "Neighbours: Li has 8 Pd at 2.60 Å and 6 Ge at 3.00 Å. Pd has 4 Li at 2.60 Å, 4 Ge at 2.60 Å and 6 Pd at 3.00 Å. Ge has 8 Pd at 2.60 Å and 6 Li at 3.00 Å.", "Formation energy: −0.583 eV per atom, from bcc Li (space group Im-3m), fcc Pd (space group Fm-3m, ferromagnetic in r²SCAN+rVV10, unlike the real metal; the moments lower it by about 10 meV per atom) and Ge (space group Fd-3m).", "Magnetism: no moments. No lower state came from starting with parallel spins.", "Band gap (r²SCAN+rVV10): none, so it is a metal. The density of states at the Fermi level, averaged over about 0.1 eV, is 0.40 per eV per atom."]}, "run_times": {"this_calculation": ["r²SCAN+rVV10 single point, 4 runs (4 atoms): from 3 s (6×6×6 k-mesh, spin-polarised) to 7 s (9×9×9 k-mesh, spin-polarised, light settings) on 4 vCPUs, summing to 19 s.", "r²SCAN+rVV10 relaxation (4 atoms, 9×9×9 k-mesh, 6 steps): 5 s on 4 vCPUs (AMD EPYC).", "r²SCAN+rVV10 relaxation (4 atoms, 16×16×16 k-mesh, 5 steps): 6 s on 16 vCPUs (Intel Xeon).", "r²SCAN+rVV10 single point with band energies (4 atoms, 9×9×9 k-mesh, bands at 145 k-points): 8 s on 4 vCPUs (Intel Xeon).", "Together these used 3.7 vCPU-minutes."]}}